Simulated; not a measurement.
{"formula": "C4H6ClN3O4", "space_group": "P2_1/c", "property": "orbital make-up of the electronic states", "method": {"name": "r²SCAN+rVV10, with Löwdin's projections of the states", "program": "our DFT code", "known_error": "In our tests on 61 crystals, our DFT code and VASP agreed within 0.05 eV on a centre and 1 point on a share nine times in ten, but another choice of orbitals often changes a share by 10 to 60% of itself, and typically moves a centre by 0.1 eV, or by 0.3 for an early metal's d and 0.7 for a metal's p."}, "notes": ["Our DFT code projects the states on free atoms' orbitals, made orthogonal by Löwdin's method, and our own script averages over energy, so counts and shares are approximate.", "A shell's centre is the mean energy of the middle 80% of its filled states, over all its element's atoms, and its marks are the means around their 10% and 90% points. Its count includes its share of the bonds, so a formally empty shell has one too.", "Energies are from the valence-band top, and states are counted down to −12 eV. A shell may have gaps between its marks, so its centre is a mean and needn't be a level. Weight in a distant band can pull a mark far out, and the centre too.", "The shares of the highest filled and the lowest empty state are means over any states that are degenerate with them. Those within 0.3 eV can differ, since a flatter band nearby can outweigh that state.", "The rest of the states lies in shells that aren't named, such as most elements' outer s, or in no orbital, as between the atoms.", "The remaining notes are on the crystal's structure and ground state.", "In a crystal of molecules, the gap in r²SCAN+rVV10 was typically 35 to 45% narrower than by G₀W₀ in our tests."], "caution": "Some of these results are doubtful; see the notes after them.", "values": {"filled_shells": {"C 2p": {"electrons_per_atom": 2.6, "centre_eV": -5.42, "lower_mark_eV": -10.1, "upper_mark_eV": -1.6}, "H 1s": {"electrons_per_atom": 0.6, "centre_eV": -6.79, "lower_mark_eV": -10.8, "upper_mark_eV": -3.7}, "O 2p": {"electrons_per_atom": 4.7, "centre_eV": -3.12, "lower_mark_eV": -7.8, "upper_mark_eV": -0.8}, "N 2p": {"electrons_per_atom": 3.9, "centre_eV": -5.3, "lower_mark_eV": -10.7, "upper_mark_eV": -0.6}, "Cl 3p": {"electrons_per_atom": 1.4, "centre_eV": -7.64, "lower_mark_eV": -8.2, "upper_mark_eV": -5.9}}, "shares_within_0.3_eV_of_the_valence_band_top_percent": {"N 2p": 60, "C 2p": 32, "O 2p": 7, "the rest": 1}, "shares_within_0.3_eV_of_the_conduction_band_bottom_percent": {"C 2p": 66, "N 2p": 30, "the rest": 4}, "shares_of_the_highest_filled_state_percent": {"N 2p": 63, "C 2p": 32, "O 2p": 4, "the rest": 1}, "shares_of_the_lowest_empty_state_percent": {"C 2p": 65, "N 2p": 30, "O 2p": 1, "the rest": 4}}, "structure": {"cell": {"a": 5.293, "b": 8.834, "c": 15.558, "beta": 107.55}, "sites": [["C", "4e", 0.0535, 0.1591, 0.1033], ["C", "4e", 0.1212, 0.1708, 0.0254], ["C", "4e", 0.151, 0.7466, 0.889], ["C", "4e", 0.2021, 0.6393, 0.0274], ["H", "4e", 0.0439, 0.2257, 0.4023], ["H", "4e", 0.1518, 0.0809, 0.1561], ["H", "4e", 0.2157, 0.7513, 0.8292], ["H", "4e", 0.2742, 0.1048, 0.0103], ["H", "4e", 0.2797, 0.5354, 0.1503], ["H", "4e", 0.4692, 0.0233, 0.5802], ["O", "4e", 0.1925, 0.2656, 0.8126], ["O", "4e", 0.1872, 0.0168, 0.7554], ["O", "4e", 0.4363, 0.673, 0.7265], ["O", "4e", 0.4654, 0.0764, 0.9018], ["N", "4e", 0.0075, 0.7303, 0.0388], ["N", "4e", 0.2745, 0.6479, 0.9516], ["N", "4e", 0.317, 0.5394, 0.09], ["Cl", "4e", 0.3537, 0.1326, 0.8106]], "relaxed_in": "r²SCAN+rVV10", "starting_structure": "a measured one from the Crystallography Open Database"}, "ground_state": {"method": "r²SCAN+rVV10", "program": "our DFT code", "energy_above_hull_meV_per_atom": 604, "magnetic_order": "none"}, "notes_on_the_results": {"notes": ["What a shell has below the lowest energy that is counted, as in the 2s bands of N, O and F, is left out, so its count can be short. That limit may run through a band here, so the marks and centres of C 2p, H 1s and N 2p may depend on it.", "The remaining notes are on the crystal's structure and ground state.", "Its volume ends 7% smaller than in the measured structure from which it began. The calculation leaves out thermal and zero-point expansion."]}, "run_times": {"this_property": ["Our DFT code, r²SCAN+rVV10 single point with density of states (72 atoms, 45 k-points, 308-point k-mesh for the density of states): 3.4 min on 16 vCPUs (Intel Xeon)."]}}